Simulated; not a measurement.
{"formula": "ZnCrP2O7", "space_group": "P2_1/c", "property": "electric field gradients and quadrupole couplings", "method": {"name": "r²SCAN+U (U = 1 eV on Cr)", "program": "dft", "known_error": "In our tests on 74 crystals, none a known magnet or with a U, 83 quadrupole couplings lay typically 10% from the measured ones, but small ones can be far off, and in four salts with nearly degenerate d orbitals Fe's Mössbauer splittings were mostly 1.6 to 3 times too large."}, "notes": ["The gradients are for atoms at rest. Vzz is the tensor's principal value of largest size. A coupling is the size of eQVzz/h, for the isotope's tabulated quadrupole moment Q (Stone, IAEA, INDC(NDS)-0833, 2021). A site's number counts its element's sites in the structure's order.", "The gradients are those of the magnetic state, whose order, uneven filling of the orbitals or slight distortion can give a site a gradient or an asymmetry that the structure's symmetry forbids. Where it makes a site's atoms differ, the largest is given. An NQR line leaves out the hyperfine field of that order, which would split it.", "The remaining notes are on the crystal's structure and ground state.", "In our tests on oxides, the gap in r²SCAN with a U missed measured ones by 0.5 eV on average, and was about as often too wide as too narrow.", "r²SCAN+U can choose the wrong magnetic order, or give one to a crystal that really has none."], "caution": "Some of these results are doubtful; see the notes after them.", "structure": {"cell": {"a": 7.026, "b": 8.318, "c": 9.218, "beta": 109.81}, "sites": [["Zn", "4e", 0.1887, 0.0658, 0.3134], ["Cr", "4e", 0.2604, 0.062, 0.8886], ["P", "4e", 0.0403, 0.7277, 0.9735], ["P", "4e", 0.431, 0.7435, 0.2515], ["O", "4e", 0.0035, 0.0883, 0.6374], ["O", "4e", 0.0472, 0.611, 0.3939], ["O", "4e", 0.1124, 0.2424, 0.4409], ["O", "4e", 0.2557, 0.6898, 0.095], ["O", "4e", 0.3795, 0.5963, 0.8022], ["O", "4e", 0.3801, 0.2504, 0.2964], ["O", "4e", 0.4492, 0.6099, 0.3675]], "relaxed_in": "r²SCAN+U (U = 1 eV on Cr)", "starting_structure": "a calculated one from the Materials Project"}, "values": {"sites": {"Zn": {"Vzz_1e21_V_per_m2": 7.2, "asymmetry": 0.26, "Vzz_axis": "at 84° to its shortest bond (to O)", "isotope": "67Zn", "quadrupole_coupling_size_MHz": 21.3, "highest_NQR_line_MHz": 6.29}, "Cr": {"Vzz_1e21_V_per_m2": -5.62, "asymmetry": 0.48, "isotope": "53Cr", "quadrupole_coupling_size_MHz": 20.4, "highest_NQR_line_MHz": 10.6}, "P1": {"Vzz_1e21_V_per_m2": 4.79, "asymmetry": 0.55}, "P2": {"Vzz_1e21_V_per_m2": 6.38, "asymmetry": 0.21}, "O1": {"Vzz_1e21_V_per_m2": 9.76, "asymmetry": 0.38, "isotope": "17O", "quadrupole_coupling_size_MHz": 6.04, "highest_NQR_line_MHz": 1.76}, "O2": {"Vzz_1e21_V_per_m2": 9.25, "asymmetry": 0.83, "isotope": "17O", "quadrupole_coupling_size_MHz": 5.73, "highest_NQR_line_MHz": 1.56}, "O3": {"Vzz_1e21_V_per_m2": 9.33, "asymmetry": 0.54, "isotope": "17O", "quadrupole_coupling_size_MHz": 5.78, "highest_NQR_line_MHz": 1.65}, "O4": {"Vzz_1e21_V_per_m2": 14.6, "asymmetry": 0.19, "isotope": "17O", "quadrupole_coupling_size_MHz": 9.04, "highest_NQR_line_MHz": 2.69}, "O5": {"Vzz_1e21_V_per_m2": 10.6, "asymmetry": 0.28, "isotope": "17O", "quadrupole_coupling_size_MHz": 6.58, "highest_NQR_line_MHz": 1.94}, "O6": {"Vzz_1e21_V_per_m2": 9.51, "asymmetry": 0.55, "isotope": "17O", "quadrupole_coupling_size_MHz": 5.88, "highest_NQR_line_MHz": 1.68}, "O7": {"Vzz_1e21_V_per_m2": 9.62, "asymmetry": 0.58, "isotope": "17O", "quadrupole_coupling_size_MHz": 5.95, "highest_NQR_line_MHz": 1.69}}}, "ground_state": {"method": "r²SCAN+U", "program": "dft", "energy_above_hull_meV_per_atom": 40, "magnetic_order": "antiferromagnetic", "kind_of_order_is_decided_in_this_method": false}, "notes_on_the_results": {"notes": ["Where the asymmetry is near 1, Vzz's sign and axis say little.", "The remaining notes are on the crystal's structure and ground state.", "Another structure of this formula, one from the Materials Project in space group P-1, lies 13 meV per atom below the crystal.", "The magnetic order is undecided, since the lowest states are too close to rank with confidence.", "The electrons with a U may settle in several states, and this is the lowest that a search found in this cell."]}, "run_times": {"this_property": ["r²SCAN+U single point with electric field gradients (44 atoms, 72 k-points, spin-polarised): 1.7 min on 16 vCPUs (AMD EPYC)."]}}